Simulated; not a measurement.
{"formula": "MgCuAl2", "space_group": "Cmcm", "property": "Bader charges", "method": {"name": "r²SCAN, with Bader's analysis of the density", "program": "our DFT code", "known_error": "In our tests on over 100 crystals, our DFT code's and VASP's mean charges of an element differed by 0.01 e in the median, and by about 0.3 e at most, in perchlorates, where our DFT code's match a calculation with all the electrons."}, "notes": ["A Bader charge is not an oxidation state: in a salt it's usually smaller, and in an alloy it also counts how the atoms share the space.", "Our own script averages the atoms' charges, and gives any maximum of the density on a bond between two like atoms of a non-metal or metalloid to those atoms.", "Electrons between the atoms, as in an electride, count as an atom's unless the density has a maximum there."], "structure": {"cell": {"a": 3.988, "b": 9.222, "c": 7.054}, "sites": [["Mg", "4c", 0, 0.0651, 0.25], ["Cu", "4c", 0, 0.7804, 0.25], ["Al", "8f", 0, 0.3547, 0.0555]], "relaxed_in": "r²SCAN", "starting_structure": "a measured one from the Crystallography Open Database"}, "values": {"mean_charges_e": {"Mg": 1.58, "Cu": -2.94, "Al": 0.68}, "mean_basin_volumes_Å3": {"Mg": 6.4, "Cu": 28.5, "Al": 15.0}}, "ground_state": {"method": "r²SCAN", "program": "our DFT code", "energy_above_hull_meV_per_atom": 0, "magnetic_order": "none"}, "run_times": {"this_property": ["Our DFT code, r²SCAN single point with Bader charges (8 atoms, 800 k-points): 19 s on 4 vCPUs (AMD EPYC)."]}}